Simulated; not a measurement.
{"formula": "MnCu6Ga2", "space_group": "C2/m", "property": "orbital make-up of the electronic states", "method": {"name": "r²SCAN, with Löwdin's projections of the states", "program": "our DFT code", "known_error": "In our tests on 61 crystals, our DFT code and VASP agreed within 0.05 eV on a centre and 1 point on a share nine times in ten, but another choice of orbitals often changes a share by 10 to 60% of itself, and typically moves a centre by 0.1 eV, or by 0.3 for an early metal's d and 0.7 for a metal's p."}, "notes": ["Our DFT code projects the states on free atoms' orbitals, made orthogonal by Löwdin's method, and our own script averages over energy, so counts and shares are approximate.", "A shell's centre is the mean energy of the middle 80% of its filled states, over all its element's atoms, and its marks are the means around their 10% and 90% points. Its count includes its share of the bonds, so a formally empty shell has one too.", "Energies are from the Fermi level, and states are counted down to −12 eV, or −17 for Ga 4s and Ga 4p. A shell may have gaps between its marks, so its centre is a mean and needn't be a level. Weight in a distant band can pull a mark far out, and the centre too.", "Densities of states are of both spins, and are converged to about 5%, except beside narrow peaks and in dips. Those at the Fermi level are averaged over about 0.1 eV, so beside a steep edge they take in its tail.", "The rest of the states lies in shells that aren't named, such as most elements' outer s, or in no orbital, as between the atoms. Most metals' empty p shells aren't projected on, so their neighbours' counts and shares take in part of that weight.", "The remaining notes are on the crystal's structure and ground state.", "r²SCAN can give a metal moments that are too large, or that the real one lacks, and can choose the wrong order."], "caution": "The crystal's structure or ground state is in some doubt; see the notes after the results.", "values": {"filled_shells": {"Mn 3d": {"electrons_per_atom": 5.6, "centre_eV": -3.29, "lower_mark_eV": -5.1, "upper_mark_eV": -1.4}, "Cu 3d": {"electrons_per_atom": 9.7, "centre_eV": -3.38, "lower_mark_eV": -4.7, "upper_mark_eV": -2.3}, "Ga 4s": {"electrons_per_atom": 1.3, "centre_eV": -6.93, "lower_mark_eV": -9.6, "upper_mark_eV": -1.5}, "Ga 4p": {"electrons_per_atom": 2.7, "centre_eV": -3.75, "lower_mark_eV": -7.3, "upper_mark_eV": -0.6}}, "states_at_the_fermi_level_per_eV_per_atom": 0.27, "mean_states_per_eV_per_atom_in_ranges_from_the_fermi_level": {"−1.5 to 0 eV": 0.35, "−0.3 to 0 eV": 0.31, "0 to 0.3 eV": 0.31, "0 to 1.5 eV": 0.36}, "shares_at_the_fermi_level_percent": {"Ga 4p": 33, "Cu 3d": 20, "Mn 3d": 14, "Ga 4s": 5, "the rest": 29}, "states_at_the_fermi_level_per_eV_per_atom_of_its_element": {"Mn 3d": 0.34, "Cu 3d": 0.082, "Ga 4s": 0.057, "Ga 4p": 0.4}}, "structure": {"cell": {"a": 8.125, "b": 3.733, "c": 7.778, "beta": 95.2}, "sites": [["Mn", "2a", 0, 0, 0], ["Cu", "4i", 0.2249, 0, 0.403], ["Cu", "4i", 0.3107, 0, 0.1042], ["Cu", "4i", 0.3841, 0, 0.7874], ["Ga", "4i", 0.0771, 0, 0.672]], "relaxed_in": "r²SCAN", "starting_structure": "a calculated one from the Alexandria database"}, "ground_state": {"method": "r²SCAN", "program": "our DFT code", "energy_above_hull_meV_per_atom": 85, "magnetic_order": "antiferromagnetic"}, "notes_on_the_results": {"notes": ["Within 1.5 eV of the Fermi level the density of states, per eV and atom and averaged over about 0.1 eV, is highest (0.44) at the lower end of that range. Within 1.5 eV of the Fermi level it is lowest (0.27) at the Fermi level.", "The remaining notes are on the crystal's structure and ground state.", "In its magnetic order, a distortion shifts atoms by up to 0.02 Å, which is averaged out in the structure that is given."]}, "run_times": {"this_property": ["Our DFT code, r²SCAN single point with density of states (36 atoms, 11×11×11 k-mesh, 19×19×19 k-mesh for the density of states, spin-polarised): 54 min on 32 vCPUs (Intel Xeon)."]}}